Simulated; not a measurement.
{"formula": "Pd2O3", "space_group": "C2/m", "property": "plasma frequency and Fermi velocity", "method": {"name": "r²SCAN", "program": "The DFT code and BoltzTraP2 26.3.1", "known_error": "In our tests on 28 metals, its plasma frequencies missed the measured ones by 13% in the median and were mostly too high, most of all in the magnets Fe and FeSn, at 1.7 and 2.6 times the measured."}, "notes": ["BoltzTraP2 interpolated the bands from 704 irreducible k-points. The sums over the Fermi surface are at 300 K, without spin–orbit coupling. The plasma frequency is Drude's, unscreened. All electrons are taken to have one mean free path λ, which isn't calculated. Correlations that make electrons heavier are left out.", "These are the figures of the magnetic order that is given, and can change much with that order.", "The remaining notes are on the crystal's structure and ground state.", "Without a U, r²SCAN can turn an insulating oxide or halide with moments into a metal.", "r²SCAN can give a metal moments that are too large, or that the real one lacks, and can choose the wrong order."], "caution": "Some of these results are doubtful; see the notes after them.", "structure": {"cell": {"a": 11.932, "b": 3.075, "c": 6.32, "beta": 102.12}, "sites": [["Pd", "2a", 0, 0, 0], ["Pd", "2d", 0, 0.5, 0.5], ["Pd", "4i", 0.2486, 0, 0.7432], ["O", "4i", 0.1727, 0, 0.0763], ["O", "4i", 0.3298, 0, 0.4463], ["O", "4i", 0.4761, 0, 0.1852]], "relaxed_in": "r²SCAN", "starting_structure": "a calculated one from the Open Quantum Materials Database"}, "values": {"plasma_frequency_eV": 1.0, "rms_fermi_velocity_1e5_m_per_s": 1.66, "resistivity_times_mean_free_path_1e-16_ohm_m2": 88.3, "lowest_plasma_frequency_eV": 0.7, "highest_plasma_frequency_eV": 1.35, "resistivity_times_mean_free_path_along_best_axis_1e-16_ohm_m2": 48.5, "resistivity_times_mean_free_path_along_worst_axis_1e-16_ohm_m2": 176}, "ground_state": {"method": "r²SCAN", "program": "dft", "energy_above_hull_meV_per_atom": 6, "magnetic_order": "antiferromagnetic"}, "notes_on_the_results": {"notes": ["The plasma frequency is 1.35 eV along b, 0.85 at 20° from a and 0.70 at 20° from the normal to the ab plane, with a root mean square of 1.00. On their own k-mesh, these sums have 0.16 states per eV and atom at the Fermi level.", "The resistivity times λ is 48.5 × 10⁻¹⁶ Ω m² along b, 130 at 9° from [10−1] and 176 at 26° from [101], with a harmonic mean of 88.3.", "In this method it has few carriers, whose number rests on a slight overlap of the bands, so these figures are only rough.", "The remaining notes are on the crystal's structure and ground state.", "The crystal lies 6 meV per atom above another structure of this formula, one from OQMD in space group Cmmm."]}, "run_times": {"this_property": ["r²SCAN single point with band energies, 6 runs (20 atoms, 384 k-points, spin-polarised): from 40 s (bands at 95 k-points) to 80 s (bands at 320 k-points) on 16 vCPUs (AMD EPYC), summing to 6.8 min.", "BoltzTraP2, band interpolation and Boltzmann transport, 3 runs (20 atoms, 12 bands): from 4 s (95 irreducible k-points) to 6 s (704 irreducible k-points) on 4 vCPUs (AMD EPYC), summing to 15 s.", "Together these used 1.8 vCPU-hours."]}}